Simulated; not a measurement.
{"formula": "Sr3PdSn3Ge2", "space_group": "P-62m", "property": "Mössbauer parameters", "of": {"nucleus": "119Sn"}, "method": {"name": "r²SCAN", "program": "dft", "known_error": "In our tests its isomer shifts missed 27 measured ones by 0.12 mm/s on average, and its splittings were typically a quarter off, and too large for tin(II)."}, "notes": ["The parameters are for atoms at rest. Velocities are for the γ ray of 23.87 keV. The splitting has the sign of eQVzz, for the excited level's tabulated quadrupole moment Q of −132 mb (Stone, IAEA, INDC(NDS)-0833, 2021).", "The isomer shift is against CaSnO₃ or SnO₂, from the density at the nucleus by a straight line that is fitted to the measured shifts of 27 sites. How well it ranks similar crystals hasn't been tested.", "Spin–orbit coupling is left out, which can move the gradients at and beside Sn. In our tests it moved some heavy elements' by next to nothing, and Bi's in Bi₂Se₃ by over half."], "values": {"sites": {"Sn": {"isomer_shift_mm_per_s": 2.24, "quadrupole_splitting_mm_per_s": 1.16, "Vzz_1e21_V_per_m2": -13.8, "asymmetry": 0.27, "Vzz_axis": "along c"}}}, "structure": {"cell": {"a": 7.7, "c": 4.589}, "sites": [["Sr", "3f", 0.4107, 0, 0], ["Pd", "1a", 0, 0, 0], ["Sn", "3g", 0.7617, 0, 0.5], ["Ge", "2d", "1/3", "2/3", 0.5]], "relaxed_in": "r²SCAN", "starting_structure": "a calculated one from the Alexandria database"}, "ground_state": {"method": "r²SCAN", "program": "dft", "energy_above_hull_meV_per_atom": 62, "magnetic_order": "none"}, "notes_on_the_results": {"notes": ["By Löwdin's projections, Sn's valence shell holds 1.41 s and 2.59 p electrons, of which the p orbital along the axis of Vzz holds 1.02 electrons, and the two across it 0.78 each on average. These counts move charge from anions to cations, so they compare only between sites with like neighbours, and to about 0.03 electron. In our tests such counts followed large changes of a gradient, but not always those of about 10%. In a few test crystals an s electron was worth about +3.6 mm/s of shift, and a p electron −0.4."]}, "run_times": {"this_property": ["r²SCAN single point with electric field gradients (9 atoms, 2,178 k-points): 21 s on 16 vCPUs (AMD EPYC).", "r²SCAN single point with electric field gradients (9 atoms, 1,134 k-points): 59 s on 4 vCPUs (AMD EPYC).", "r²SCAN single point (9 atoms, 539 k-points): 44 s on 4 vCPUs (AMD EPYC).", "Together these used 12 vCPU-minutes."]}}